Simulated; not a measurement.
{"formula": "Pd6Au5Zn", "space_group": "Cmmm", "property": "orbital make-up of the electronic states", "method": {"name": "r²SCAN, with Löwdin's projections of the states", "program": "our DFT code", "known_error": "In our tests on 61 crystals, our DFT code and VASP agreed within 0.05 eV on a centre and 1 point on a share nine times in ten, but another choice of orbitals often changes a share by 10 to 60% of itself, and typically moves a centre by 0.1 eV, or by 0.3 for an early metal's d and 0.7 for a metal's p."}, "notes": ["Our DFT code projects the states on free atoms' orbitals, made orthogonal by Löwdin's method, and our own script averages over energy, so counts and shares are approximate.", "A shell's centre is the mean energy of the middle 80% of its filled states, over all its element's atoms, and its marks are the means around their 10% and 90% points. Its count includes its share of the bonds, so a formally empty shell has one too.", "In our tests against measurement (in arXiv:1505.05245 and arXiv:2007.11150), r²SCAN put the d states of Zn and Cd 1.6 to 3.2 eV too high.", "Energies are from the Fermi level, and states are counted down to −12 eV, or −17 for Zn 3d. A shell may have gaps between its marks, so its centre is a mean and needn't be a level. Weight in a distant band can pull a mark far out, and the centre too.", "Densities of states are of both spins, and are converged to about 5%, except beside narrow peaks and in dips. Those at the Fermi level are averaged over about 0.1 eV, so beside a steep edge they take in its tail.", "The rest of the states lies in shells that aren't named, such as most elements' outer s, or in no orbital, as between the atoms. Most metals' empty p shells aren't projected on, so their neighbours' counts and shares take in part of that weight.", "These states are calculated without spin–orbit coupling, which would split Au 5d."], "values": {"filled_shells": {"Pd 4d": {"electrons_per_atom": 9.5, "centre_eV": -2.13, "lower_mark_eV": -4.8, "upper_mark_eV": -0.7}, "Au 5d": {"electrons_per_atom": 9.7, "centre_eV": -3.78, "lower_mark_eV": -5.4, "upper_mark_eV": -1.3}, "Zn 3d": {"electrons_per_atom": 10.0, "centre_eV": -6.86, "lower_mark_eV": -6.9, "upper_mark_eV": -6.2}}, "states_at_the_fermi_level_per_eV_per_atom": 0.3, "mean_states_per_eV_per_atom_in_ranges_from_the_fermi_level": {"−1.5 to 0 eV": 1.59, "−0.3 to 0 eV": 0.49, "0 to 0.3 eV": 0.22, "0 to 1.5 eV": 0.25}, "shares_at_the_fermi_level_percent": {"Pd 4d": 50, "Au 5d": 22, "the rest": 28}, "states_at_the_fermi_level_per_eV_per_atom_of_its_element": {"Pd 4d": 0.3, "Au 5d": 0.16, "Zn 3d": 0.004}}, "structure": {"cell": {"a": 4.468, "b": 13.413, "c": 6.385}, "sites": [["Pd", "4k", 0, 0, 0.2659], ["Pd", "8n", 0, 0.3395, 0.256], ["Au", "2b", 0.5, 0, 0], ["Au", "4i", 0, 0.1669, 0], ["Au", "4j", 0, 0.1707, 0.5], ["Zn", "2c", 0.5, 0, 0.5]], "relaxed_in": "r²SCAN", "starting_structure": "a calculated one from the Alexandria database"}, "ground_state": {"method": "r²SCAN", "program": "our DFT code", "energy_above_hull_meV_per_atom": 18, "magnetic_order": "none"}, "notes_on_the_results": {"notes": ["Within 1.5 eV of the Fermi level the density of states, per eV and atom and averaged over about 0.1 eV, is highest (2.59) at −1.45 eV. It stays above half of that from −2.23 to −0.48 eV, which reaches beyond those 1.5 eV. Within 1.5 eV of the Fermi level it is lowest (0.20) at +0.30 eV."]}, "run_times": {"this_property": ["Our DFT code, r²SCAN single point with density of states (12 atoms, 486 k-points, 2,816-point k-mesh for the density of states): 55 s on 16 vCPUs (AMD EPYC)."]}}